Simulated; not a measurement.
{"formula": "VFe4Pt", "space_group": "F-43m", "property": "magnetic ground state among collinear orders", "method": {"name": "r²SCAN", "program": "dft", "known_error": "On metals of V to Ni other than oxides and halides in our tests, it told rightly whether a magnet has a net moment or is an antiferromagnet in 82 of 96, made strong magnets' net moments 14% too large on average, and gave moments to 13 of 22 that have no magnetic order. Its competing phases and elements may have used any of our builds. Put on one zero, their energies agreed within 0.13 meV per atom in nine of ten, but about one magnetic run in fifty ended in another state."}, "notes": ["The moments are spins alone, and a site's is that within a sphere whose radius is about 0.4 of its atom's shortest bond.", "The values with spin–orbit coupling rest on a further run, with no atom moved and the spins started along c. All the others leave it out.", "Moments that are too large can reverse the polarisation's sign, as they do in iron.", "r²SCAN puts the magnetic metals Cr, Fe and Co too low in energy beside many of their compounds, so one that has been made can seem unstable, most of all where that element is among its competing phases.", "In our tests r²SCAN made most magnetic metals' net moments too large, a few by over half. A weak moment can be several times too large, and even a large one may not be real."], "caution": "Some of these results are doubtful; see the notes after them.", "values": {"magnetic_order": "ferrimagnetic", "kind_of_order_is_decided_in_this_method": true, "net_moment_μB_per_formula_unit": 8.16, "magnetisation_T": 1.24, "site_moments_μB": {"V": -2.28, "Fe": 2.71, "Pt": 0.3}, "spin_polarisation_at_fermi_level_percent": -52, "with_spin_orbit": {"sizes_of_spin_moments_μB": {"V": 2.27, "Fe": 2.7, "Pt": 0.29}, "net_spin_moment_μB_per_formula_unit": 8.14}, "without_it_on_the_same_k_points": {"sizes_of_spin_moments_μB": {"V": 2.28, "Fe": 2.7, "Pt": 0.29}, "net_spin_moment_μB_per_formula_unit": 8.12}, "list_of_orders": [{"order": "the ground state's order (spins opposed in none of the Fe–Fe pairs at 2.37 Å, none at 2.40 Å and all of the Fe–V pairs at 2.80 Å)", "energy_meV_per_magnetic_atom": 0}, {"order": "spins opposed in none of the Fe–Fe pairs at 2.37 Å, half at 2.40 Å and 3/4 of the Fe–V pairs at 2.80 Å (1.7 μB on V)", "energy_meV_per_magnetic_atom": 172}, {"order": "spins opposed in none of the Fe–Fe pairs at 2.37 Å, 2/3 at 2.40 Å and half of the Fe–V pairs at 2.80 Å (1.7 μB on V)", "energy_meV_per_magnetic_atom": 237}]}, "structure": {"cell": {"a": 6.747}, "sites": [["V", "4a", 0, 0, 0], ["Fe", "16e", 0.6256, 0.6256, 0.6256], ["Pt", "4c", 0.25, 0.25, 0.25]], "relaxed_in": "r²SCAN", "starting_structure": "a calculated one from the Alexandria database"}, "ground_state": {"method": "r²SCAN", "program": "dft", "energy_above_hull_meV_per_atom": 82}, "notes_on_the_results": {"notes": ["By their coarse meshes of k-points, the list's energies can be several meV off.", "The polarisation is averaged over about 0.1 eV, and is negative since it favours the minority spin.", "Spins are parallel out to 2.40 Å, and opposed in all of the Fe–V pairs at 2.80 Å.", "This is the lowest state found from 11 collinear starts. The list's distances and energies, per V or Fe atom, are from rougher runs with fewer k-points, on the structure relaxed from parallel spins. Some spins of a parallel start turned over by themselves, so there is no relaxed parallel state to compare with. The list leaves out further states, from +266 up."]}}